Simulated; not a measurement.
{"formula": "LiGdSe2", "space_group": "R-3m", "property": "electric field gradients and quadrupole couplings", "method": {"name": "r²SCAN", "program": "dft", "known_error": "In our tests on 74 crystals, none a known magnet or with a U, 83 quadrupole couplings lay typically 10% from the measured ones, but small ones can be far off, and in four salts with nearly degenerate d orbitals Fe's Mössbauer splittings were mostly 1.6 to 3 times too large."}, "notes": ["The gradients are for atoms at rest. Vzz is the tensor's principal value of largest size. A coupling is the size of eQVzz/h, for the isotope's tabulated quadrupole moment Q (Stone, IAEA, INDC(NDS)-0833, 2021).", "Spin–orbit coupling is left out, which can move the gradients at and beside Gd. In our tests it moved some heavy elements' by next to nothing, and Bi's in Bi₂Se₃ by over half.", "The gradient at Gd is less sure than the known error says: in our tests on three metals, Gd's was 0.4 to 1.6 times the measured one.", "The gradients are those of the magnetic state, whose order, uneven filling of the orbitals or slight distortion can give a site a gradient or an asymmetry that the structure's symmetry forbids. Where it makes a site's atoms differ, the largest is given. An NQR line leaves out the hyperfine field of that order, which would split it.", "The remaining notes are on the crystal's structure and ground state.", "The gap in r²SCAN is typically 20 to 30% too narrow, by our tests.", "r²SCAN can choose the wrong magnetic order, or give one to a crystal that really has none."], "caution": "The crystal's structure or ground state is in some doubt; see the notes after the results.", "structure": {"cell": {"a": 4.107, "c": 19.494}, "sites": [["Li", "3a", 0, 0, 0], ["Gd", "3b", 0, 0, 0.5], ["Se", "6c", 0, 0, 0.2511]], "relaxed_in": "r²SCAN", "starting_structure": "a calculated one from the Materials Project"}, "values": {"sites": {"Li": {"Vzz_1e21_V_per_m2": 0.013, "asymmetry": 0.0, "Vzz_axis": "along c", "isotope": "7Li", "quadrupole_coupling_size_MHz": 0.012, "highest_NQR_line_MHz": 0.006}, "Gd": {"Vzz_1e21_V_per_m2": 1.5, "asymmetry": 0.02, "isotope": "155Gd", "quadrupole_coupling_size_MHz": 46.2, "highest_NQR_line_MHz": 23.1}, "Se": {"Vzz_1e21_V_per_m2": -0.43, "asymmetry": 0.03}}}, "ground_state": {"method": "r²SCAN", "program": "dft", "energy_above_hull_meV_per_atom": 0, "magnetic_order": "antiferromagnetic"}, "notes_on_the_results": {"notes": ["The remaining notes are on the crystal's structure and ground state.", "Learned potentials relaxed some other structures of this formula and put them higher, and DFT didn't calculate them, so one may still be lower."]}, "run_times": {"this_property": ["r²SCAN single point with electric field gradients (16 atoms, 128 k-points, spin-polarised): 38 s on 16 vCPUs (AMD EPYC)."]}}